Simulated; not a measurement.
{"formula": "C4H15NO12Si5", "space_group": "P2_1", "property": "refractive index and optical absorption", "method": {"name": "r²SCAN+rVV10 by independent particles, moved to HSE06's gap, without excitons, local fields, phonons or spin–orbit coupling", "program": "dft", "known_error": "In our tests on 54 crystals with direct gaps over 1.2 eV, it missed the refractive index measured below the gap by 3% on average, while Abbe numbers were about a quarter too high, and absorption near the edge was often only half the measured."}, "notes": ["Local fields would lower the index and the absorption most for light polarised perpendicular to its layers. In our tests on four layered semiconductors, that index less the one within the layers was 0.2 to 0.6 too high, so a large birefringence may be half the real one, and a small one many times too small or of the wrong sign.", "The onsets share the error of HSE06's gap. In our tests on 19 crystals other than halides to which it gave over 6 eV, HSE06 missed the measured gap, mostly an edge of absorption, by 0.65 eV on average, and was usually too narrow.", "The remaining notes are on the crystal's structure and ground state.", "The gap in r²SCAN+rVV10 is typically 20 to 30% too narrow, by our tests."], "caution": "The crystal's structure or ground state is in some doubt; see the notes after the results.", "values": {"refractive_index_at_long_wavelengths": 1.53, "electronic_permittivity": 2.33, "refractive_index_at_589_nm": 1.53, "birefringence_at_long_wavelengths": 0.006, "birefringence_at_589_nm": 0.006, "abbe_number": 86, "onset_of_direct_absorption_at_1_per_μm_eV": 8.24, "onset_above_band_gap_eV": 0.9, "onset_of_direct_absorption_at_10_per_μm_eV": 9.18, "direct_absorption_at_589_nm_per_μm": 0, "efficiency_of_an_ideal_solar_cell_0.5_μm_thick_by_direct_absorption_percent": 0.0}, "structure": {"cell": {"a": 8.563, "b": 9.174, "c": 8.865, "beta": 93.79}, "sites": [["N", "2a", 0.2411, -0.0086, 0.2279], ["H", "2a", -0.0041, 0.9689, 0.2145], ["H", "2a", 0.0735, 1.0465, 0.0514], ["H", "2a", 0.1406, 0.145, 0.3701], ["H", "2a", 0.0947, 0.8548, 0.0884], ["H", "2a", 0.2206, 0.2186, 0.205], ["H", "2a", 0.166, 0.5172, 0.1448], ["H", "2a", 0.1635, 0.8826, 0.4181], ["H", "2a", 0.2767, 0.3483, 0.9796], ["H", "2a", 0.2837, 0.6018, 0.9614], ["H", "2a", 0.3546, 0.0687, 0.0414], ["H", "2a", 0.3482, 0.159, 0.3611], ["H", "2a", 0.2683, 0.7727, 0.2934], ["H", "2a", 0.373, 0.8763, 0.0745], ["H", "2a", 0.372, -0.1007, 0.4153], ["H", "2a", 0.4821, 0.0017, 0.1939], ["Si", "2a", 0.0278, 1.0074, 0.6791], ["Si", "2a", 0.2667, 0.7601, 0.7464], ["Si", "2a", 0.2695, 0.5031, 0.5288], ["Si", "2a", 0.2888, 0.2319, 0.7511], ["Si", "2a", 0.456, 0.4948, 0.2281], ["C", "2a", 0.09, 0.9632, 0.1382], ["C", "2a", 0.2372, 0.1399, 0.2966], ["C", "2a", 0.2631, 0.8784, 0.3483], ["C", "2a", 0.3731, -0.0162, 0.1263], ["O", "2a", 0.0638, 0.5551, 0.1782], ["O", "2a", 0.0845, 0.5031, 0.477], ["O", "2a", 0.1087, 0.8478, 0.6912], ["O", "2a", 0.1637, 0.1273, 0.6585], ["O", "2a", 0.2301, 0.2672, 0.9156], ["O", "2a", 0.2246, 0.6716, 0.893], ["O", "2a", 0.3314, 0.4819, 0.0881], ["O", "2a", 0.3165, 0.6575, 0.607], ["O", "2a", 0.3078, 0.378, 0.6524], ["O", "2a", 0.3742, 0.4744, 0.3882], ["O", "2a", 0.4098, 0.8714, 0.7789], ["O", "2a", 0.4589, 0.1538, 0.7636]], "relaxed_in": "r²SCAN+rVV10", "starting_structure": "a calculated one from the Open Quantum Materials Database"}, "ground_state": {"method": "r²SCAN+rVV10", "program": "dft", "energy_above_hull_meV_per_atom": 57, "magnetic_order": "none"}, "notes_on_the_results": {"notes": ["Every transition is moved up by 1.28 eV, which makes the least direct gap 7.34 eV, as in HSE06. That is also its band gap.", "The transition across r²SCAN+rVV10's least direct gap, at Γ, is weak: its Kane energy 2|p|²/m is 0.03 eV, as a mean over polarisations. The first transition at that point whose mean Kane energy is 1 eV or more lies 1.37 eV higher.", "Direct absorption that is under 1 per μm, but can still matter in a thick piece, begins at the least direct gap of 7.34 eV.", "Some polarisation reaches 1 per μm at 8.18 eV, and at 8.37 eV all of them do, a spread of 0.20 eV. The first polarisation lies along b and the last at 41° from a, 90° apart.", "The remaining notes are on the crystal's structure and ground state.", "The crystal's relaxation moved far from the starting structure."]}, "run_times": {"this_property": ["HSE06 single point with band energies (74 atoms, 8 k-points, bands at 4 k-points): 39 s on 32 vCPUs (AMD EPYC).", "r²SCAN+rVV10 single point with independent-particle optics (74 atoms, 36 k-points, 311 bands, k·p interpolation between the k-points): 1.7 min on 16 vCPUs (AMD EPYC).", "r²SCAN+rVV10 single point with independent-particle optics (74 atoms, 36 k-points, 1 k-point for the optics, 126 empty bands): 65 s on 16 vCPUs (AMD EPYC).", "Together these used 66 vCPU-minutes."]}}